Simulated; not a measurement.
{"formula": "Ba3Si2B6O16", "space_group": "P-1", "property": "point defect", "of": {"defect": "N on O's site", "site": ["O", "2i", 0.2786, 0.972, 0.6724]}, "method": {"name": "r²SCAN supercell at one k-point, searched from several starting structures in PBEsol, corrected for its size, and set against HSE06's band edges", "program": "VASP 6.6.1, with our DFT code for the band edges and the permittivity, and pydefect 0.10.1 for the correction", "known_error": "Twenty-four acceptors' levels were 0.26 eV from measured ones on average, and mostly too deep; formation energies were 0.5 eV off for Schottky and Frenkel pairs, nearly all in halides, and a like calculation of neutral oxygen vacancies was 0.8 eV off."}, "notes": ["Only the nearest neighbours are listed, so longer bonds may be left out.", "The remaining notes are on the crystal's structure and ground state.", "The gap in r²SCAN is typically 20 to 30% too narrow, by our tests."], "caution": "Some of these results are doubtful; see the notes after them.", "values": {"stable_charges": null, "transition_levels": null, "formation_energy_with_fermi_level_at_valence_band_top_eV": null, "formation_energy_with_fermi_level_in_mid_gap_eV": null}, "structure": {"cell": {"a": 5.032, "b": 7.572, "c": 8.547, "alpha": 77.17, "beta": 77.73, "gamma": 87.36}, "sites": [["Ba", "1a", 0, 0, 0], ["Ba", "2i", 0.1211, 0.5798, 0.7341], ["Si", "2i", 0.2589, 0.1738, 0.5595], ["B", "2i", 0.3167, 0.7597, 0.296], ["B", "2i", 0.469, 0.3047, 0.9755], ["B", "2i", 0.4787, 0.0916, 0.253], ["O", "2i", 0.0287, 0.7267, 0.3888], ["O", "2i", 0.2003, 0.3242, 0.9943], ["O", "2i", 0.2786, 0.972, 0.6724], ["O", "2i", 0.2847, 0.1783, 0.3665], ["O", "2i", 0.3551, 0.6391, 0.1784], ["O", "2i", 0.3655, 0.9451, 0.2048], ["O", "2i", 0.4041, 0.7715, 0.8954], ["O", "2i", 0.4987, 0.7057, 0.4147]], "relaxed_in": "r²SCAN", "starting_structure": "a measured one from the Crystallography Open Database"}, "ground_state": {"method": "r²SCAN", "program": "our DFT code", "energy_above_hull_meV_per_atom": 0, "magnetic_order": "none"}, "notes_on_the_results": {"notes": ["Charges from +1 to −1 were calculated, in a supercell of 108 atoms whose images lie 10.6 Å apart. There, at one mean-value k-point, away from Γ, VASP relaxed ten defect structures with PBEsol, and then, with r²SCAN, the best at each charge that the defect held. A relaxation stops, often at its first step in the second functional, once it is predicted to gain under 4 meV more in the first or 8 meV in the second, and that gain is counted. One that runs out of steps may have up to 50 meV left. The size correction (after Kumagai and Oba) uses a static permittivity of 7.6 to 8.7 by axis. Of three sites it is on the one that is lowest at a charge of −1, by 0.45 and 1.04 eV in PBEsol. Its other charges were started only there, and on another site its levels may differ. Of the eight sites that O has, only three were calculated.", "The band edges are HSE06's, by our DFT code, 7.4 eV apart. Aligned by the mean electrostatic potential, HSE06's valence-band top lies 0.88 eV below r²SCAN's, and its conduction-band bottom 0.29 eV above r²SCAN's, whose gap is 6.21 eV with the supercell's settings. Unless it is said below, a deep level stays put while those edges move, so its depth changes by that edge's shift.", "The defect's levels aren't settled, since at a charge of +1 a run didn't finish or didn't settle.", "The study goes on without counting those runs of the defect, so none of the numbers below is settled. As the Fermi level rises through the gap, the defect's charge goes from +1 to 0, then −1. (+1/0) lies 1.00 eV above the valence-band top and 6.37 eV below the conduction-band bottom. (0/−1) lies 2.50 eV above the valence-band top and 4.87 eV below the conduction-band bottom. A missing state could only deepen the acceptor level.", "At a charge of −1, it has 1 B at 1.48 Å and 1 Si at 1.63 Å, where O had 1 B at 1.51 Å and 1 Si at 1.63 Å. At a charge of 0, with one unpaired electron and 74% of the atoms' spin on one N, it has 1 B at 1.54 Å and 1 Si at 1.72 Å, where O had 1 B at 1.51 Å and 1 Si at 1.63 Å. At a charge of +1, it has 1 B at 1.50 Å, 1 O at 1.57 Å and 1 Si at 1.73 Å, where O had 1 B at 1.51 Å and 1 Si at 1.63 Å, and lies 0.5 Å off the site.", "Formation energy, not settled: 1.56 eV with the Fermi level in mid-gap (1.74 eV at the valence-band top and −2.12 eV at the conduction-band bottom), under the conditions of growth that favour the defect most, with chemical potentials, counted from the elements at 0 K, of −1.03 eV for N and −3.41 eV for O, in equilibrium with N₂ gas at 1000 K and 1 bar, solid BaSiO₃ from the Materials Project, solid BaB₂O₄ from our own calculations and solid BN from the Materials Project. Where the energy is below zero, the defect would form until it had moved the Fermi level.", "At a charge of 0 the defect can capture an electron from the conduction-band bottom, which frees 4.87 eV. Its luminescence isn't settled, since its levels aren't, so these numbers are only for information. The atoms then move, by 2.4 amu^½ Å in mass-weighted distance, and give 1.22 eV to phonons, so the emission peaks at 3.65 eV. Of that relaxation, 0.40 eV is the correction for the cell's size, mostly for the ions' polarisation beyond it. The motion and its forces are only those within the cell. By the forces that set off that motion, the phonons' mean energy is 100 meV, and so the Huang–Rhys factor is 12. That makes the band 0.82 eV wide at half its height in the cold, and 0.84 eV at 300 K. The two states' parabolas cross 2.7 eV up, which is the classical barrier to capture without light. Any error in HSE06's gap passes into these energies.", "At a charge of +1 at least one starting structure didn't settle, or rearranged the whole cell, and is left out."]}, "run_times": {"this_property": ["Our DFT code, r²SCAN single point (27 atoms, 36 k-points): 5 s on 16 vCPUs (AMD EPYC).", "Our DFT code, HSE06 single point with band energies (27 atoms, 24 k-points, bands at 3 k-points): 3.8 min on 16 vCPUs (Intel Xeon).", "Our DFT code, r²SCAN single point with band energies (27 atoms, 72 k-points, bands at 4 k-points): 12 s on 16 vCPUs (Intel Xeon).", "Our DFT code, r²SCAN DFPT Γ-point phonons, permittivity and Born charges with their ground state (27 atoms, 36 k-points, further k-points of its own for the field's response): 5 s on one H100 GPU.", "pydefect, finite-size charge corrections, 12 runs: 2 to 3 s each on 4 vCPUs (AMD EPYC), summing to 26 s.", "Its runs, timed or not, include those on the perfect crystal, and any on an element, but not those behind its hull of competing phases."]}}